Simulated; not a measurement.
{"formula": "La6FeGa2", "space_group": "P-62m", "property": "altermagnetism and spin splitting", "method": {"name": "r²SCAN", "program": "dft", "known_error": "Its classing of a given order agreed with a second analysis for all 137 antiferromagnets in our tests, so it is as sure as the calculated order and structure."}, "notes": ["The remaining notes are on the crystal's structure and ground state.", "r²SCAN puts the magnetic metals Cr, Fe and Co too low in energy beside many of their compounds, so one that has been made can seem unstable, most of all where that element is among its competing phases.", "r²SCAN can give a metal moments that are too large, or that the real one lacks, and can choose the wrong order."], "caution": "The crystal's structure or ground state is in some doubt; see the notes after the results.", "values": {"is_altermagnet": false, "largest_spin_moment_within_a_sphere_μB": 2.66}, "structure": {"cell": {"a": 8.126, "c": 4.64}, "sites": [["La", "3f", 0.42, 0, 0], ["La", "3g", 0.7625, 0, 0.5], ["Fe", "1a", 0, 0, 0], ["Ga", "2d", "1/3", "2/3", 0.5]], "relaxed_in": "r²SCAN", "starting_structure": "a calculated one from the Alexandria database"}, "ground_state": {"method": "r²SCAN", "program": "dft", "energy_above_hull_meV_per_atom": 56, "magnetic_order": "antiferromagnetic"}, "notes_on_the_results": {"notes": ["In the calculated order, spins are opposed in all of the Fe–Fe pairs at 4.64 Å. The real crystal's pattern can be another.", "It isn't an altermagnet, since a translation takes one spin's atoms to the other's, which makes the two spins' bands the same at every k-point. None of the orders that were searched is one.", "The remaining notes are on the crystal's structure and ground state.", "The crystal's relaxation moved far from the starting structure.", "A non-collinear magnetic order, of which none was calculated, is likely to be lower.", "In its magnetic order, a distortion shifts atoms by up to 0.02 Å, which is averaged out in the structure that is given."]}}